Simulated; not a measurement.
{"formula": "Nb2Rh2GaSb", "space_group": "I-42d", "property": "surface energy and band edges", "of": {"face": "(1 0 1)", "termination": "half a plane of Rh, with NbSb at 0.69 Å, Rh at 1.38 Å and NbGa at 2.05 Å beneath it as cut"}, "method": {"name": "r²SCAN on a slab, with HSE06 for the band edges that are marked so", "program": "dft", "known_error": "In our tests on ten faces, ionisation energies were on average 0.4 eV off in HSE06 and 0.8 in r²SCAN, and up to 1.1 and 1.7 too low (MgO), and seven faces' affinities 0.3 and 0.4 eV off on average, and up to 0.9 and 1.2; the surface energy is untested."}, "notes": ["The band edges given are the crystal's own.", "The surface stress is rough: in our test on one face of a metal, it went from 0.8 to 1.9 N/m with the mesh and the thickness.", "The cut leaves half of one plane on each side, and a face that ends in a whole plane can have very different values.", "The cut breaks 9.7 Nb–Rh (2.57 to 2.68 Å), 9.7 Nb–Sb (3.04 to 3.10 Å), 7.3 Rh–Sb (2.64 Å), 4.9 Nb–Ga (3.04 Å) and 2.4 Rh–Ga (2.61 Å) bonds per nm², for the two new faces together.", "The slab is bare and stoichiometric. A learned potential (PET-OMat) chose its cut and starting positions, from which r²SCAN relaxed it, with its middle held. A reconstruction may have been missed.", "The values leave out spin–orbit coupling.", "The remaining notes are on the crystal's structure and ground state.", "In an intermetallic compound, boride, carbide or silicide of a transition metal, the gap in r²SCAN can be too wide as well as too narrow."], "caution": "Some of these results are doubtful; see the notes after them.", "structure": {"cell": {"a": 6.069, "c": 12.111}, "sites": [["Nb", "8c", 0, 0, 0.2441], ["Rh", "8d", 0.2461, 0.25, 0.125], ["Ga", "4a", 0, 0, 0], ["Sb", "4b", 0, 0, 0.5]], "relaxed_in": "r²SCAN", "starting_structure": "a calculated one from the Open Quantum Materials Database", "slab": {"atoms": 72, "thickness_A": 16.3, "surface_cell": {"a": 6.07, "b": 13.55, "gamma": 90.0}}}, "values": {"surface_energy_J_per_m2": 2.1, "ionisation_energy_eV": 4.37, "electron_affinity_eV": 3.86, "ionisation_energy_hse06_eV": 4.52, "electron_affinity_hse06_eV": 3.62, "work_function_eV": 4.14, "gap_at_face_eV": 0.0, "tensile_surface_stress_averaged_over_directions_N_per_m": 3.0, "outer_atoms_move_out_from_slab_middle_A": {"Rh": -0.22}}, "ground_state": {"method": "r²SCAN", "program": "dft", "energy_above_hull_meV_per_atom": 3, "magnetic_order": "none"}, "notes_on_the_results": {"notes": ["The face has states of its own at the Fermi level. Moments or a larger reconstruction could open a gap and lower the energy.", "The band edges in HSE06 rest on its gap for the crystal, of 0.90 eV. In our tests on eight semiconductors of Ru or Ir, HSE06's gaps were 0.3 eV wider than measured on average, and r²SCAN's were the nearer in six.", "HSE06 was run on a mesh that is coarse for a slab with no gap, so its band edges are less sure.", "Another cut of this face gives 2.1 J/m², as the mean of its two sides.", "Another cut of this face gives 2.09 J/m², as the mean of its two sides."]}, "run_times": {"this_property": ["The learned potential PET-OMat, first guess at the structure, which DFT may not use (12 atoms): 11 s on 4 vCPUs (AMD EPYC).", "The learned potential PET-OMat, screening and relaxations of candidate slabs, 4 runs (at most 128 atoms): from 30 s (1 face) to 3.9 min (13 faces) on 16 vCPUs, summing to 6.2 min.", "r²SCAN relaxation in a fixed cell, 18 runs (cell with vacuum): from 22 s (24 atoms, 16 k-points, 7 steps) to 5.6 min (72 atoms, 20 k-points, 6 steps) on 16 vCPUs, summing to 25 min.", "r²SCAN single point, 28 runs: from 12 s (24 atoms, 12 k-points, cell with vacuum) to 5.7 min (72 atoms, 36 k-points, cell with vacuum) on 16 vCPUs, summing to 41 min.", "r²SCAN single point, 4 runs: from 31 s (24 atoms, 16 k-points, cell with vacuum) to 43 s (12 atoms, 140 k-points) on 4 vCPUs, summing to 2.4 min.", "r²SCAN single point with band energies, 2 runs (cell with vacuum): 3.7 min (72 atoms, 36 k-points, bands at 14 k-points) and 4.5 min (60 atoms, 64 k-points, bands at 20 k-points) on 16 vCPUs (AMD EPYC).", "r²SCAN single point with band energies (12 atoms, 75 k-points, bands at 1 k-point): 9 s on 4 vCPUs (AMD EPYC).", "HSE06 single point with band energies (12 atoms, 75 k-points, bands at 3 k-points): 47 s on 16 vCPUs (AMD EPYC).", "HSE06 single point, 6 runs (cell with vacuum): from 1.7 min (24 atoms, 12 k-points) to 9.4 min (48 atoms, 8 k-points) on 16 vCPUs, summing to 22 min.", "Together these used 28 vCPU-hours.", "These runs were for 6 cuts of its faces together."]}}